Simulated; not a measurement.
{"subject": "AlAs with Se on 3.12% of the As sites (6.8×10²⁰ cm⁻³)", "series": ["Dopants on 3.12% of the As sites of AlAs (6.8×10²⁰ cm⁻³)", "Se on As in AlAs"], "host": {"name": "AlAs", "space_group": "F-43m", "conventional_vectors_ang": {"a": [5.679, 0.0, 0.0], "b": [0.0, 0.0, 5.679], "c": [0.0, -5.679, 0.0]}, "about": "Its lattice was relaxed beforehand in our DFT code, with r²SCAN.", "conduction_edge_at": "X", "valence_edge_at": "Γ"}, "cell": {"about": "One neutral dopant in a periodic cell with the undoped lattice, so the dopants form an ordered array, all of them substitutional, with no pairs, clusters or compensating defects. It doesn't show whether so much can be dissolved, or how much of it would be active in a real sample. In particular, one neutral dopant can't form a negative DX centre by taking another's electron.", "formula": "Al32As31Se", "nearest_dopants_apart_ang": 11.4, "vectors_ang": [[11.357, 0.0, 0.0], [0.0, 11.357, 0.0], [0.0, 0.0, 11.357]]}, "structure": {"method": "r²SCAN in VASP 6.6.1 (our patched build), on a k-mesh of 3×3×3, through Γ, with our own optimiser. PBEsol first relaxed 6 starts with no symmetry in a cell of 64 atoms: the dopant on its site, with its neighbours moved out or in, with a bond broken in either of two ways, and shaken. r²SCAN then relaxed the lowest few there, each with the symmetry that it nearly had, and the best once more with no symmetry and a bond stretched. A form with less symmetry is taken only if it's lower by about 0.03 eV. In r²SCAN, a dopant whose valence differs from the replaced atom's began with a moment, and unless one is given lost it, or was lower without it. A hybrid's own relaxation, which wasn't run, might trap a carrier that this leaves free.", "site": "As site, beside 4 Al", "point_group": "-43m", "keeps_the_site's_symmetry": true, "dopant's_move_ang": 0.0, "bonds_ang": ["Al 2.556", "Al 2.556", "Al 2.556", "Al 2.556"], "the_replaced_atom's_bonds_ang": ["Al 2.459", "Al 2.459", "Al 2.459", "Al 2.459"], "atoms_near_the_dopant_ang": ["Se 0.000 0.000 0.000", "Al -1.476 1.476 1.476", "Al -1.476 -1.476 -1.476", "Al 1.476 1.476 -1.476", "Al 1.476 -1.476 1.476", "As 0.011 2.841 2.841", "As -0.011 2.841 -2.841", "As -0.011 -2.841 2.841", "As 0.011 -2.841 -2.841", "As 2.841 0.011 2.841", "As 2.841 -0.011 -2.841", "As 2.841 2.841 0.011", "As 2.841 -2.841 -0.011", "As -2.841 -0.011 2.841", "As -2.841 0.011 -2.841", "As -2.841 2.841 -0.011", "As -2.841 -2.841 0.011"]}, "lattice_strain": {"method": "r²SCAN in VASP 6.6.1 (our patched build): the doped cell's stress, less the undoped cell's and corrected for the plane waves' cutoff and the forces left on its atoms, over the host's stiffness. This is the strain that would free the cell, to first order, averaged over the dopant's orientations. It includes the free carriers' own effect. The bands below are at the undoped lattice, and the gap's further change is the undoped host's under this strain, in r²SCAN.", "known_error": "Against measured lattices, for 17 dopants in Si, Ge, diamond, GaAs, GaSb and two oxides, the median error in the strain over the dopants' density was 0.25 Å³, or 9%, with every sign right, which passed our check. In those oxides, Nb's in SrTiO₃ was 1% too large, and Sn's in In₂O₃ 37% too small. It has no layered host.", "mean_linear_strain_percent": -0.039, "linear_strain_over_the_dopants'_density_ang3": -0.57, "gap's_further_change_eV": -0.002}, "bands": {"method": "Each method is a self-consistent run in VASP 6.6.1 (our patched build) on the structure above, with a Gaussian smearing of 0.08 eV and no spin–orbit coupling. Our own script unfolds its orbitals by projecting them on the host's Bloch states. A doped cell's band edge is where most of the weight of the host's edge state has gone, so the dopant's own states may lie in the gap beyond it. Where the dopant splits degenerate states, an edge or valley is the mean of those that fold onto one k-point of the cell. Changes are from the same cell with no dopant, and an edge's own shift is against the mean potential at the cores of the host's atoms beyond the dopant's neighbours. A share on an atom is that of the weight within all the atoms' spheres. Carriers count as free where over half of their orbital (or 35%, if that gives a whole number of them) lies on the host's few states nearest the edge, or nearly all on its nearest dozen, and the edge itself holds some. Two filled orbitals that share one such state evenly count as one. The plane waves reach 330 eV, with the PAW files Al_GW, As_GW and Se_GW. The undoped host's Fermi surface for that many carriers comes from fine k-meshes of its primitive cell, in the same method, at 0 K, and gives the rigid bands' values. The unfolded band's shift and slope at 2 pairs of k-points then give the values with the dopant, and those with the same carriers in a uniform background in its place. Those points lie away from the array's Bragg planes, on HSE06's surface for the nearest of 0.5, 1, 2 or 3 carriers in the cell. An ordered array also slows an orbital just by mixing in the host's states that it folds nearby, as a random alloy wouldn't. So the slope is divided by that which the same mixture of up to 14 of the nearest would have in the rigid bands. The Fermi level and the edges keep the array's repulsion between those states, except among nearly level ones, whose mean is taken. The optical mass is ne²/ε₀ωp², with ωp unscreened, so a measured plasma edge lies lower by about √ε∞. It has no enhancement by phonons. None of these functionals has the carriers' dynamical screening, which narrows a real doped crystal's gap, and only the hybrid has part of their exchange. The array folds host states near the conduction edge onto each other, and the dopant's self-consistent potential mixes them. The scattering potential is the root-mean-square matrix element between those that first become nearly level, about 0.00 eV from the edge and 1.11 Å⁻¹ apart, times the cell's volume. Where a second band is nearly level at the same wavevector, the mean includes the element with it too, which may be zero by symmetry. In the Born approximation the rate of scattering between them goes as its square. It isn't a mobility, and says nothing of scattering between other states. It's left out where the dopant mixes them strongly with further levels.", "known_error": "The masses missed our check against measured plasma energies: for 10 pairs of host and dopant, HSE06's median error was 32%, and the meta-GGAs' 19 to 34%. In HSE06, Mo in In₂O₃ got no mass, and counts as a miss. P in Ge was within 1%, Sn in In₂O₃ about 10% too light, C in GaAs 45% too heavy, and Nb in SrTiO₃ 65% too light. Two labs' masses for Al in ZnO themselves differ by a factor of 1.8. The rise of the absorption edge, or of the Fermi level over the valence edge, missed our check: for 10 donors in oxides and GaN, HSE06's was always above the measured one, by a median of 0.24 eV, or 82%, and the meta-GGAs' by 0.23 to 0.29 eV. It had the right order in 39 of the 41 pairs of one lab's samples that differ by over 0.05 eV. The gap's narrowing by carriers missed our check: for Si in β-Ga₂O₃ and Zn in GaAs, HSE06 gave only about 12% of that inferred from measurements, and the meta-GGAs about 5%. In our tests on F in ZnO and Al in Si, a cutoff of 620 eV with finer grids moved the meta-GGAs' change of gap, Fermi level and mass by at most 1%. For Al in 54 atoms of Si, a finer k-mesh moved HSE06's by 3%, 1% and under 1%. The array's shape matters. For 147 dopants in two shapes of cell, scaled to one concentration, r²SCAN's change of gap differed by a median of 0.012 eV (28% of it), and for one in ten by over 0.04 eV, or more than its own size. Between two shapes of cell, for 120 donors and acceptors in r²SCAN, the dopant's effect on the Fermi level differed by a median of 0.006 eV (2% of its depth), and for one in ten by over 0.04 eV (9%). Its effect on the mass differed by under 4% of the mass for nine in ten.", "HSE06, a screened hybrid": {"k_mesh": "2×2×2, shifted off Γ", "spin": "It was run without spin.", "outcome": "Each dopant gives 1 free electron to the host's conduction band, or 6.8×10²⁰ cm⁻³.", "undoped_gap_eV": 2.086, "gap_change_eV": -0.005, "conduction_edge": {"shift_eV": -0.063, "weight_kept_percent": 98, "on_the_dopant_percent": 2.7, "split_between": [{"shift_eV": -0.166, "weight_percent": 32}, {"shift_eV": -0.014, "weight_percent": 67}]}, "valence_edge": {"shift_eV": -0.058, "weight_kept_percent": 98, "on_the_dopant_percent": 1.2}, "free_electrons": {"with_the_dopant": {"fermi_level_above_the_conduction_edge_eV": 0.327, "fermi_level_above_the_valence_edge_eV": 2.408, "optical_mass_in_electron_masses": 0.392, "unscreened_plasma_energy_eV": 1.55}, "undoped_in_a_uniform_background": {"gap_change_eV": -0.037, "fermi_level_above_the_conduction_edge_eV": 0.344, "optical_mass_in_electron_masses": 0.391, "unscreened_plasma_energy_eV": 1.55}, "undoped_with_rigid_bands": {"fermi_level_above_the_conduction_edge_eV": 0.337, "optical_mass_in_electron_masses": 0.396, "unscreened_plasma_energy_eV": 1.54, "states_at_the_fermi_level_per_eV_cm3": 3.5e+21}}, "band_at_the_fermi_surface": {"slope_over_the_undoped_band's": 1.01, "at_each_pair_of_k_points": [1.02, 1.01], "with_only_the_seven_nearest_put_down_to_the_array": 1.01, "with_the_array's_own_slowing": 0.99, "weight_kept_percent": 92, "on_the_dopant_percent": 3.6, "mostly_in_its_shell": "s", "on_the_replaced_atom_when_undoped_percent": 1.3}, "scattering_potential_for_electrons_eV_ang3": 73.0}, "r²SCAN, a meta-GGA": {"k_mesh": "6×6×6, shifted off Γ", "spin": "It was run without spin.", "outcome": "Each dopant gives 1 free electron to the host's conduction band, or 6.8×10²⁰ cm⁻³.", "undoped_gap_eV": 1.807, "gap_change_eV": 0.014, "conduction_edge": {"shift_eV": -0.044, "weight_kept_percent": 98, "on_the_dopant_percent": 2.6, "split_between": [{"shift_eV": -0.123, "weight_percent": 32}, {"shift_eV": -0.006, "weight_percent": 67}]}, "valence_edge": {"shift_eV": -0.058, "weight_kept_percent": 98, "on_the_dopant_percent": 1.2}, "free_electrons": {"with_the_dopant": {"fermi_level_above_the_conduction_edge_eV": 0.318, "fermi_level_above_the_valence_edge_eV": 2.139, "optical_mass_in_electron_masses": 0.41, "unscreened_plasma_energy_eV": 1.52}, "undoped_in_a_uniform_background": {"gap_change_eV": -0.01, "fermi_level_above_the_conduction_edge_eV": 0.33, "optical_mass_in_electron_masses": 0.407, "unscreened_plasma_energy_eV": 1.52}, "undoped_with_rigid_bands": {"fermi_level_above_the_conduction_edge_eV": 0.328, "optical_mass_in_electron_masses": 0.408, "unscreened_plasma_energy_eV": 1.52, "states_at_the_fermi_level_per_eV_cm3": 3.6e+21}, "rigid_bands'_change_with_spin_orbit_coupling": {"fermi_level's_depth_eV": 0.0, "optical_mass_percent": 0}}, "band_at_the_fermi_surface": {"slope_over_the_undoped_band's": 0.99, "at_each_pair_of_k_points": [1.0, 0.99], "with_only_the_seven_nearest_put_down_to_the_array": 0.99, "with_the_array's_own_slowing": 0.98, "weight_kept_percent": 93, "on_the_dopant_percent": 3.4, "mostly_in_its_shell": "s", "on_the_replaced_atom_when_undoped_percent": 1.3}, "scattering_potential_for_electrons_eV_ang3": 56.0}, "TASK, a meta-GGA made for band gaps": {"k_mesh": "6×6×6, shifted off Γ", "spin": "It was run without spin.", "outcome": "Each dopant gives 1 free electron to the host's conduction band, or 6.8×10²⁰ cm⁻³.", "undoped_gap_eV": 2.451, "gap_change_eV": -0.021, "conduction_edge": {"shift_eV": -0.082, "weight_kept_percent": 99, "on_the_dopant_percent": 2.5, "split_between": [{"shift_eV": -0.173, "weight_percent": 32}, {"shift_eV": -0.037, "weight_percent": 67}]}, "valence_edge": {"shift_eV": -0.061, "weight_kept_percent": 98, "on_the_dopant_percent": 1.1}, "free_electrons": {"with_the_dopant": {"fermi_level_above_the_conduction_edge_eV": 0.34, "fermi_level_above_the_valence_edge_eV": 2.77, "optical_mass_in_electron_masses": 0.384, "unscreened_plasma_energy_eV": 1.57}, "undoped_in_a_uniform_background": {"gap_change_eV": -0.054, "fermi_level_above_the_conduction_edge_eV": 0.357, "optical_mass_in_electron_masses": 0.381, "unscreened_plasma_energy_eV": 1.57}, "undoped_with_rigid_bands": {"fermi_level_above_the_conduction_edge_eV": 0.351, "optical_mass_in_electron_masses": 0.386, "unscreened_plasma_energy_eV": 1.56, "states_at_the_fermi_level_per_eV_cm3": 3.3e+21}}, "band_at_the_fermi_surface": {"slope_over_the_undoped_band's": 1.01, "at_each_pair_of_k_points": [1.01, 1.0], "with_only_the_seven_nearest_put_down_to_the_array": 1.01, "with_the_array's_own_slowing": 0.99, "weight_kept_percent": 92, "on_the_dopant_percent": 3.4, "mostly_in_its_shell": "s", "on_the_replaced_atom_when_undoped_percent": 1.4}, "scattering_potential_for_electrons_eV_ang3": 66.0}, "LAK, a meta-GGA made for gaps and bonding": {"k_mesh": "6×6×6, shifted off Γ", "spin": "It was run without spin.", "outcome": "Each dopant gives 1 free electron to the host's conduction band, or 6.8×10²⁰ cm⁻³.", "undoped_gap_eV": 2.167, "gap_change_eV": 0.019, "conduction_edge": {"shift_eV": -0.041, "weight_kept_percent": 98, "on_the_dopant_percent": 2.8, "split_between": [{"shift_eV": -0.122, "weight_percent": 32}, {"shift_eV": -0.003, "weight_percent": 67}]}, "valence_edge": {"shift_eV": -0.06, "weight_kept_percent": 98, "on_the_dopant_percent": 1.1}, "free_electrons": {"with_the_dopant": {"fermi_level_above_the_conduction_edge_eV": 0.288, "fermi_level_above_the_valence_edge_eV": 2.474, "optical_mass_in_electron_masses": 0.434, "unscreened_plasma_energy_eV": 1.47}, "undoped_in_a_uniform_background": {"gap_change_eV": -0.002, "fermi_level_above_the_conduction_edge_eV": 0.3, "optical_mass_in_electron_masses": 0.431, "unscreened_plasma_energy_eV": 1.48}, "undoped_with_rigid_bands": {"fermi_level_above_the_conduction_edge_eV": 0.301, "optical_mass_in_electron_masses": 0.431, "unscreened_plasma_energy_eV": 1.48, "states_at_the_fermi_level_per_eV_cm3": 3.9e+21}}, "band_at_the_fermi_surface": {"slope_over_the_undoped_band's": 0.99, "at_each_pair_of_k_points": [0.99, 0.99], "with_only_the_seven_nearest_put_down_to_the_array": 0.99, "with_the_array's_own_slowing": 0.97, "weight_kept_percent": 93, "on_the_dopant_percent": 3.5, "mostly_in_its_shell": "s", "on_the_replaced_atom_when_undoped_percent": 1.3}, "scattering_potential_for_electrons_eV_ang3": 57.0}, "agreement": "The methods agree on the number of free carriers. At the undoped lattice the gap changes by no more than 0.01 eV in HSE06, and widens in r²SCAN and LAK, and narrows in TASK. Against the rigid bands', the optical mass changes by no more than 8% in HSE06, r²SCAN, TASK and LAK."}, "run_times": ["PBEsol relaxation of a doped cell in VASP, 6 runs (64 atoms): 193 to 357 s each on 8 vCPUs (AMD EPYC, Intel Xeon).", "r²SCAN relaxation of a doped cell in VASP (64 atoms): 333 s on 16 vCPUs (AMD EPYC).", "r²SCAN relaxation of a doped cell in VASP (64 atoms): 831 s on 32 vCPUs (AMD EPYC).", "r²SCAN bands of the doped cell in VASP (64 atoms): 379 s on 16 vCPUs (AMD EPYC).", "r²SCAN stress of the doped cell in VASP (64 atoms): 454 s on 16 vCPUs (AMD EPYC).", "r²SCAN stress of the undoped cell in VASP (64 atoms): 525 s on 16 vCPUs (AMD EPYC).", "r²SCAN bands of the undoped cell in VASP (64 atoms): 433 s on 16 vCPUs (Intel Xeon).", "r²SCAN bands of the undoped cell with carriers in a uniform background in VASP (64 atoms): 374 s on 16 vCPUs (Intel Xeon).", "TASK bands of the doped cell in VASP (64 atoms): 463 s on 16 vCPUs (AMD EPYC).", "TASK bands of the undoped cell in VASP (64 atoms): 399 s on 16 vCPUs (Intel Xeon).", "TASK bands of the undoped cell with carriers in a uniform background in VASP (64 atoms): 516 s on 16 vCPUs (AMD EPYC).", "LAK bands of the doped cell in VASP (64 atoms): 351 s on 16 vCPUs (AMD EPYC).", "LAK bands of the undoped cell in VASP (64 atoms): 520 s on 16 vCPUs (AMD EPYC).", "LAK bands of the undoped cell with carriers in a uniform background in VASP (64 atoms): 448 s on 16 vCPUs (Intel Xeon).", "HSE06 bands of the doped cell in VASP (64 atoms): 803 s on 32 vCPUs (AMD EPYC).", "HSE06 bands of the undoped cell in VASP (64 atoms): 670 s on 32 vCPUs (AMD EPYC).", "HSE06 bands of the undoped cell with carriers in a uniform background in VASP (64 atoms): 707 s on 32 vCPUs (AMD EPYC)."]}